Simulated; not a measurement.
{"formula": "Pd3Pt", "space_group": "Pmm2", "property": "magnetic ground state among collinear orders", "method": {"name": "r²SCAN", "program": "dft", "known_error": "On metals with no moment on V to Ni or in an f shell in our tests, it told rightly whether a magnet has a net moment or is an antiferromagnet in 4 of 7, gave moments to 7 of 18 that have no magnetic order, and made weak magnets' moments several times too large. Its competing phases and elements may have used any of our builds. Put on one zero, their energies agreed within 0.13 meV per atom in nine of ten, but about one magnetic run in fifty ended in another state."}, "notes": ["The moments are spins alone, and a site's is that within a sphere whose radius is about 0.4 of its atom's shortest bond.", "A label such as Pd1 counts that element's sites, in the structure's order.", "The values with spin–orbit coupling rest on a further run, with no atom moved and the spins started along c. All the others leave it out.", "The magnetic orders were compared without spin–orbit coupling, which is strong on Pt, and can change which is lowest."], "caution": "Some of these results are doubtful; see the notes after them.", "values": {"magnetic_order": "ferromagnetic", "kind_of_order_is_decided_in_this_method": true, "net_moment_μB_per_formula_unit": 1.63, "magnetisation_T": 0.31, "site_moments_μB": {"Pd1": 0.45, "Pd2": 0.36, "Pd3": 0.44, "Pt": 0.44}, "spin_polarisation_at_fermi_level_percent": -56, "with_spin_orbit": {"sizes_of_spin_moments_μB": {"Pd": 0.32, "Pt": 0.31}, "net_spin_moment_μB_per_formula_unit": 1.22}, "without_it_on_the_same_k_points": {"sizes_of_spin_moments_μB": {"Pd": 0.42, "Pt": 0.44}, "net_spin_moment_μB_per_formula_unit": 1.62}, "list_of_orders": [{"order": "parallel spins", "energy_meV_per_magnetic_atom": 0}, {"order": "no moments", "energy_meV_per_magnetic_atom": 11.4}]}, "structure": {"cell": {"a": 2.745, "b": 4.614, "c": 4.768}, "sites": [["Pd", "1a", 0, 0, 0], ["Pd", "1b", 0, 0.5, 0.3353], ["Pd", "1c", 0.5, 0, 0.5027], ["Pt", "1d", 0.5, 0.5, 0.8357]], "relaxed_in": "r²SCAN", "starting_structure": "a calculated one from the Alexandria database"}, "ground_state": {"method": "r²SCAN", "program": "dft", "energy_above_hull_meV_per_atom": 42}, "notes_on_the_results": {"notes": ["By their coarse meshes of k-points, the list's energies can be several meV off.", "The polarisation is averaged over about 0.1 eV, and is negative since it favours the minority spin.", "The crystal lies 42 meV per atom above another structure of this formula, one built by analogy with a form of LiPd₃, in space group Cmmm.", "DFT often gives a metal weak moments that the real one lacks, so this one's may not be real.", "This is the lowest state found from 33 collinear starts. The list's distances and energies, per Pd or Pt atom, are from rougher runs with fewer k-points, on the structure relaxed from parallel spins. With the two compared states relaxed and with the full k-points, the best other state lies 8.0 meV per Pd or Pt atom higher."]}}